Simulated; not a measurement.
{"formula": "KSrCoBr5", "space_group": "C2/c", "property": "electric field gradients and quadrupole couplings", "method": {"name": "r²SCAN+U+rVV10 (U = 2.3 eV on Co)", "program": "dft", "known_error": "In our tests on 74 crystals, none a known magnet or with a U, 83 quadrupole couplings lay typically 10% from the measured ones, but small ones can be far off, and in four salts with nearly degenerate d orbitals Fe's Mössbauer splittings were mostly 1.6 to 3 times too large."}, "notes": ["The gradients are for atoms at rest. Vzz is the tensor's principal value of largest size. A coupling is the size of eQVzz/h, for the isotope's tabulated quadrupole moment Q (Stone, IAEA, INDC(NDS)-0833, 2021). A site's number counts its element's sites in the structure's order.", "The gradients are those of the magnetic state, whose order, uneven filling of the orbitals or slight distortion can give a site a gradient or an asymmetry that the structure's symmetry forbids. Where it makes a site's atoms differ, the largest is given. An NQR line leaves out the hyperfine field of that order, which would split it.", "The remaining notes are on the crystal's structure and ground state.", "In our tests on five chlorides and bromides, the gap in r²SCAN with a U was up to 1.5 eV too narrow.", "r²SCAN+U+rVV10 can choose the wrong magnetic order, or give one to a crystal that really has none."], "caution": "Some of these results are doubtful; see the notes after them.", "structure": {"cell": {"a": 9.408, "b": 12.619, "c": 10.285, "beta": 112.63}, "sites": [["K", "4e", 0, 0.3595, 0.25], ["Sr", "4a", 0, 0, 0], ["Co", "4e", 0, 0.6822, 0.25], ["Br", "4e", 0, 0.1086, 0.25], ["Br", "8f", 0.1364, 0.2103, 0.6414], ["Br", "8f", 0.1656, 0.4293, 0.9419]], "relaxed_in": "r²SCAN+U+rVV10 (U = 2.3 eV on Co)", "starting_structure": "a calculated one from the Alexandria database"}, "values": {"sites": {"K": {"Vzz_1e21_V_per_m2": 1.87, "asymmetry": 0.56, "isotope": "39K", "quadrupole_coupling_size_MHz": 2.73, "highest_NQR_line_MHz": 1.44}, "Sr": {"Vzz_1e21_V_per_m2": -5.55, "asymmetry": 0.24, "isotope": "87Sr", "quadrupole_coupling_size_MHz": 40.9, "highest_NQR_line_MHz": 6.78}, "Co": {"Vzz_1e21_V_per_m2": 1.17, "asymmetry": 0.99, "isotope": "59Co", "quadrupole_coupling_size_MHz": 11.9, "highest_NQR_line_MHz": 2.28}, "Br1": {"Vzz_1e21_V_per_m2": -4.99, "asymmetry": 0.42, "Vzz_axis": "at 87° to its shortest bond (to Sr)", "isotope": "79Br", "quadrupole_coupling_size_MHz": 37.3, "highest_NQR_line_MHz": 19.2}, "Br2": {"Vzz_1e21_V_per_m2": 19.1, "asymmetry": 0.22, "Vzz_axis": "towards a neighbouring Co", "isotope": "79Br", "quadrupole_coupling_size_MHz": 142, "highest_NQR_line_MHz": 71.8}, "Br3": {"Vzz_1e21_V_per_m2": 18.2, "asymmetry": 0.11, "Vzz_axis": "towards a neighbouring Co", "isotope": "79Br", "quadrupole_coupling_size_MHz": 136, "highest_NQR_line_MHz": 67.9}}}, "ground_state": {"method": "r²SCAN+U+rVV10", "program": "dft", "energy_above_hull_meV_per_atom": 66, "magnetic_order": "antiferromagnetic", "kind_of_order_is_decided_in_this_method": false}, "notes_on_the_results": {"notes": ["By Löwdin's projections, Br1's p orbital along the axis of Vzz holds 1.87 electrons, and the two across it 1.83 each on average; Br2's p orbital along the axis of Vzz holds 1.76 electrons, and the two across it 1.91 each on average; Br3's p orbital along the axis of Vzz holds 1.76 electrons, and the two across it 1.91 each on average. These counts move charge from anions to cations, so they compare only between sites with like neighbours, and to about 0.03 electron. In our tests an imbalance of under 0.2 electron followed the gradient poorly.", "Where the asymmetry is near 1, Vzz's sign and axis say little.", "The remaining notes are on the crystal's structure and ground state.", "The magnetic order is undecided, since the lowest states are too close to rank with confidence.", "The gap depends on the order: in r²SCAN+U+rVV10 and on the same k-points, another state, with a net moment of 3.0 μB per formula unit, has a gap that is 0.07 eV narrower.", "The electrons with a U may settle in several states, and this is the lowest that a search found in this cell."]}, "run_times": {"this_property": ["r²SCAN+U+rVV10 single point with electric field gradients (32 atoms, 48 k-points, spin-polarised): 2.2 min on 16 vCPUs (Intel Xeon).", "r²SCAN+U+rVV10 single point (32 atoms, 48 k-points, spin-polarised): 51 s on 16 vCPUs (AMD EPYC).", "Together these used 49 vCPU-minutes."]}}